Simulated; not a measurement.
{"formula": "RbTmO2", "space_group": "R-3m", "property": "point defect", "of": {"defect": "Cl on O's site"}, "method": {"name": "r²SCAN supercell at one k-point, searched from several starting structures in PBEsol, relaxed in VASP, given its energies by single points in our DFT code, corrected for its size, and set against HSE06's band edges", "program": "VASP 6.6.1 for the supercells' structures, with our DFT code for their energies, our DFT code for the band edges and the permittivity, and pydefect 0.10.1 for the correction", "known_error": "Twenty donors' levels were 0.15 eV from measured ones on average, but the seven deeper than 0.1 eV were 0.4 off and the worst 1.4; formation energies were 0.5 eV off for Schottky and Frenkel pairs, nearly all in halides, and a like calculation of neutral oxygen vacancies was 0.8 eV off. All those tests but the oxygen vacancies' had VASP's energies for the supercells, and not our DFT code's. The cells weren't relaxed again in our DFT code, which would usually change the energies only slightly."}, "notes": ["Charges from +1 to −1 were calculated, in a supercell of 48 atoms whose images lie 9.6 Å apart. There, at one mean-value k-point, away from Γ, VASP relaxed ten defect structures with PBEsol, and then, with r²SCAN, the best at each charge that the defect held. A relaxation stops, often at its first step in the second functional, once it is predicted to gain under 4 meV more in the first or 8 meV in the second, and that gain is counted. One that runs out of steps may have up to 50 meV left. The size correction (after Kumagai and Oba) uses a static permittivity of 9.8 to 15.9 by axis.", "Aligned by the mean electrostatic potential, HSE06's valence-band top lies 0.73 eV below r²SCAN's, and its conduction-band bottom 0.29 eV above r²SCAN's, whose gap is 4.14 eV with the supercell's settings. The 4f electrons of Tm are held in the core, so any band edge, level or trapping that they would bring is left out. Unless it is said below, a deep level stays put while those edges move, so its depth changes by that edge's shift.", "The competing phases have Tm only as trivalent, so a real phase with another valence could raise the defect's least cost.", "The remaining notes are on the crystal's structure and ground state.", "Tm is calculated as trivalent, with its 4f electrons held in the core, so their moment and levels are left out. Its PAW file is pslibrary's, regenerated with an added f projector that was set by agreement with VASP.", "Tm's empty 4f level may really lie below the conduction band, and narrow the gap.", "The gap in r²SCAN is usually too narrow, unless a real 4f level lies inside it."], "caution": "Some of these results are doubtful; see the notes after them.", "values": {"host_band_gap_eV": 5.16, "stable_charges": [1, 0], "further_charges_may_be_stable": true, "transition_levels": [{"charges": "+1/0", "above_valence_band_eV": 5.12, "below_conduction_band_eV": 0.04, "kind": "shallow donor"}], "formation_energy_with_fermi_level_at_valence_band_top_eV": {"+1": -0.73, "0": 4.39}, "formation_energy_with_fermi_level_in_mid_gap_eV": 1.85, "growth_for_these_energies": {"favours_the_defect": "most", "chemical_potentials_from_elements_at_0_K_eV": {"Cl": -4.45, "O": -4.22}, "in_equilibrium_with": ["elemental Rb", "solid Tm₂O₃ from the Materials Project", "solid RbCl from the Materials Project"]}}, "structure": {"cell": {"a": 3.413, "c": 19.455}, "sites": [["Rb", "3a", 0, 0, 0], ["Tm", "3b", 0, 0, 0.5], ["O", "6c", 0, 0, 0.2244]], "relaxed_in": "r²SCAN", "starting_structure": "a measured one from the Crystallography Open Database"}, "ground_state": {"method": "r²SCAN", "program": "our DFT code", "energy_above_hull_meV_per_atom": 0, "magnetic_order_without_4f_moments": "none"}, "notes_on_the_results": {"notes": ["The formation energies and levels are from single points in our DFT code with r²SCAN, at the same k-point, on the structures that VASP relaxed: the perfect cell's and the defect's at a charge of +1. The elements' energies are our DFT code's too, as the chemical potentials are. The structures, the spins, the orbitals that decide which states count and the band masses are VASP's. So are r²SCAN's own gap and band edges above. Our DFT code holds the 4f electrons of Tm in the core too, with an f projector that was set by agreement with VASP.", "The level (+1/0) is shallow: no deeper state of its electron was found by a search that began in PBEsol, and a hydrogen-like model with a calculated band mass of 0.56 free-electron masses binds it by roughly 0.041 eV.", "At a charge of +1, it has 3 Tm at 2.67 Å, 3 Rb at 2.91 Å and 3 O at 3.21 Å, where O had 3 Tm at 2.27 Å, 3 Rb at 2.89 Å and 3 O at 2.99 Å, and lies 0.3 Å off the site.", "At a charge of −1 the extra electrons spread widely from each of the search's usual starting structures that settled in PBEsol, whose conduction band lies too low. So four distorted starting structures were relaxed again at a k-point where that band lies 0.32 eV higher. None gave a settled structure with those electrons localised in the gap. A DX centre isn't ruled out.", "Cl₂ and O₂ are taken as no richer than at 1000 K and 1 bar, and all else is at 0 K. With the Fermi level less than 0.73 eV above the valence-band top its energy is below zero, so it would form until it had pushed the Fermi level back. The supercell's shape and volume were held, and the strain around this Cl reaches its images, so the formation energies may be too high or too low.", "Only the nearest neighbours are listed, so longer bonds may be left out. HSE06 often makes so wide a gap too narrow, by a few tenths of an eV or, in the widest, by over 2 eV, so levels may lie further from one edge or both than is given, and one just inside the true gap may be missed. The edges' error also passes into the formation energies of charged states, and of those with a shallow or localised carrier.", "Another form of this crystal is 2 meV per atom lower, so this one may be unstable to a distortion that this supercell can't hold."]}, "run_times": {"this_property": ["Our DFT code, r²SCAN single point (4 atoms, 196 k-points): 5 s on 4 vCPUs (Intel Xeon).", "Our DFT code, HSE06 single point with band energies (4 atoms, 100 k-points, bands at 1 k-point): 30 s on 16 vCPUs (Intel Xeon).", "Our DFT code, r²SCAN single point with band energies (4 atoms, 432 k-points, bands at 4 k-points): 6 s on 4 vCPUs (Intel Xeon).", "Our DFT code, r²SCAN DFPT Γ-point phonons, permittivity and Born charges with their ground state (4 atoms, 196 k-points, 256-point k-mesh for the field's response in a reduced basis, 672-point k-mesh for the sum of the electric susceptibility): 2.7 min on 4 vCPUs (Intel Xeon).", "pydefect, finite-size charge corrections, 9 runs: 2 to 3 s each on 4 vCPUs (AMD EPYC), summing to 22 s.", "Our DFT code, r²SCAN single point, 2 runs (48 atoms, 1 k-point): 6 s (charged cell) and 14 s on 16 vCPUs (Intel Xeon).", "Its runs, timed or not, include those on the perfect crystal, and any on an element, but not those behind its hull of competing phases."]}}